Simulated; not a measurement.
{"step": "AlI3* → AlI2* + I*", "covered_by": "N(CH3)2*, 5 in the cell, or 3.6 a nm²", "face": "Al₃Ti(110)", "about": "Part of a network of reactions for the thermal atomic layer deposition of Al3Ti on itself. The slab was cut from the crystal at rev-vdW-DF2's lattice (a = 3.833, c = 8.610 Å), and is 8.1 Å thick, with its lowest 57% of atoms held and Al outermost. In rev-vdW-DF2 it had the lowest surface energy of 23 endings of 9 low-index faces that aren't polar, each in its smallest cell, at chemical potentials midway between those of the film's equilibria with its two neighbouring solids. In rev-vdW-DF2's tests of this slab with Cl, CO and an adatom, a finer k-mesh than the energies' moved an energy of adsorption by up to 0.03 eV (1.9%), a wider cell (where the site was the same) by 0.007 eV (0.5%), and more held layers by 0.07 eV (4.5%), where the percentages are of those energies' mean size.", "method": "Plane-wave PAW DFT in our DFT code. rev-vdW-DF2 made the structures and vibrations, from starts that learned potentials proposed, and r²SCAN+rVV10, optB88-vdW and RPBE are single points on those structures. optB88-vdW is close kin to rev-vdW-DF2, so their agreement shows little. RPBE has no dispersion, so it binds large fragments too weakly, to the slab and to each other. A star marks what is adsorbed. Energies are electronic, with no zero-point energy unless they say so. PET-MAD ran with D3 dispersion. The slab is Al66Ti18, with its lowest 48 atoms held, in a cell of 1.40 nm² by 25 Å, with a dipole correction. Its k-mesh is 2×2 shifted for structures and 3×3 shifted for energies, which are extrapolated from a Gaussian smearing of 0.2 eV. Each energy had a search for lower electronic states. rev-vdW-DF2's also tested for a magnet, and the other methods have spin only where it found one. In a bond or a structure the slab's atoms are marked (s) and the layer's (l), and z is from the slab's highest atom under the layer alone. Atoms count as bonded within 1.22 times the sum of their covalent radii plus 0.1 Å, and hollows of different stacking aren't told apart. Wavenumbers are with the slab held still, so by the reduced mass the stretch of a bond to one of its atoms is too low, by up to about half where that atom is much the lighter. The layer is held still too, so the stretch of a heavy atom's bond to one of its light atoms can be several times too low. The layer's copies are spectators, and whatever the equation names is added to them. Every structure has that same count, which stay whole on the slab but are arranged anew, and its energy is taken against the layer alone, as its own search arranged it, which needn't be the lowest way. What is added can squeeze the spectators into the rest of a small cell, which can cost more than on a wide face at this coverage. Only a metal atom that is added, bare or in a complex, may bond to spectators, and not if one of its ligands is their like. Any other bond to one counts as another species, and so as another step. Whether such a layer would form, or last at a process's temperature, isn't tested here. Each reactant and product is at its lowest found, in a cell of its own with the whole layer. But AlI3* was sought by landing the free molecule, so a lower form may lie behind a barrier. A path may pass through such a form, and the values still count from the given one.", "the_layer_alone_in_rev-vdW-DF2": {"copies_by_their_bonds": {"N to 2 Al": 5}}, "search": "The learned potential PET-MAD began 18 scans and 40 guesses with the bonds half made, tried tops in 64 further arrangements of the spectators, and refined the lowest. DFT tried 2 of its lowest paths, and a lower one may exist. Moves between sites, of the spectators too, are taken to be faster than the step.", "known_errors": ["Against 15 barriers of small molecules on Ru, Rh, Ir and NiAl, derived from measurements (three are those of functionals that match molecular beams, one of them RPBE), the mean absolute error was 0.41 eV (46% of the mean size) in rev-vdW-DF2, 0.50 (55%) in r²SCAN+rVV10, 0.35 (39%) in optB88-vdW and 0.16 (18%) in RPBE. On average rev-vdW-DF2 put the 7 from the gas 0.56 eV (77%) too low, the 5 splittings on the surface 0.29 eV (31%) too low and the 3 recombinations 0.28 eV (22%) too high. In rev-vdW-DF2, 29 differences between them of over 0.2 eV (0.87 on average) were 58% off, and 86% had the right sign. So rev-vdW-DF2 missed our pass mark (0.2 eV and 25%, with differences under 50% off and 85% right in sign). RPBE met it. Trends between faces are barely tested. No measured case had a halogen, a precursor or a large ligand, or was on Mo or a silicide.", "In all 26 whole reactions that were checked against tabulated enthalpies (of metal halides, carbonyls and RuO₄), all four methods put the way from the gaseous precursor to the film too far uphill, by a mean 1.6 to 1.9 eV a molecule (47% to 57% of the mean size). Their spread doesn't show this error, and how it's shared among the steps is unknown.", "That check is of clean faces. Among spectators only two values were checked, water's binding among O on Ru and CO's barrier to burning among O on Rh (with 0.44 of a layer, against the measured 0.5), and the mean absolute error was 0.18 eV (20% of the mean size) in rev-vdW-DF2, 0.33 (37%) in r²SCAN+rVV10, 0.18 (21%) in optB88-vdW and 0.27 (30%) in RPBE. These are too few for a pass.", "A lower arrangement may exist. A fragment that is no step's reactant has seldom had such a start.", "Of 161 random states and tops on covered faces, a search twice as long from another seed found one lower by over 0.1 eV for 29 (18%), by 1.12 eV at most, and only a higher one for 25. It found one for 1 of the 2 that had none.", "In 14 random cases with no spin in the narrower cells, VASP's r²SCAN+rVV10 gave the saddles' heights over their two ends within 0.008 eV of this program's on average (1.0% of their mean size), and 0.04 eV at worst."], "outcome": "The top is a saddle that was converged on DFT's forces, with a negative curvature along its mode. DFT relaxations from its two sides gave the structures before and after it. Those could stop at 0.05 eV/Å, so either may be a shelf and no true minimum.", "top_above_the_reactants_eV": {"covered": {"rev-vdW-DF2": 1.07, "r²SCAN+rVV10": 1.16, "optB88-vdW": 1.09, "RPBE": 1.01, "range": "0.15 eV, 14% of their mean size (0.09 eV without RPBE)"}, "clean": {"rev-vdW-DF2": 0.01, "r²SCAN+rVV10": 0.0, "optB88-vdW": 0.0, "RPBE": 0.0}}, "top_above_the_free_molecule_eV": {"covered": {"rev-vdW-DF2": -0.4, "r²SCAN+rVV10": -0.43, "optB88-vdW": -0.45, "RPBE": 1.73, "range": "2.18 eV, 290% of their mean size (0.05 eV without RPBE)", "signs": "differ, but only by RPBE's"}, "clean": {"rev-vdW-DF2": -2.43, "r²SCAN+rVV10": -2.47, "optB88-vdW": -2.37, "RPBE": -1.35}}, "rise_of_the_top_from_the_clean_face_eV": {"rev-vdW-DF2": 2.03, "r²SCAN+rVV10": 2.04, "optB88-vdW": 1.92, "RPBE": 3.08, "range": "1.16 eV, 51% of their mean size (0.12 eV without RPBE)", "signs": "agree"}, "entrance": "PET-MAD pressed the molecule through the layer onto the slab and lifted it off in several ways, and DFT relaxed only the highest point of the lowest one or two, with the height of its centre held and springs that keep its bonds from stretching far, which can raise it. A point whose layer then moved by over 0.8 Å is passed over, so the easiest way in may be lower. It lay 4.4 Å from the slab, and at -0.41 eV against the free molecule in rev-vdW-DF2. So no clear barrier over the gas was seen, but the potential may hide one further in.", "rates": {"about": "By transition-state theory, at kT/h over the highest in free energy of the top and the two sides, with no tunnelling, diffusion or count of equivalent paths. Where two fragments meet, a constant is per site, and is to be multiplied by both coverages. The adsorbate's atoms vibrate harmonically on a rigid slab, with imaginary modes and those under 50 cm⁻¹ raised to that, which understates the entropy of what is loosely bound. They leave out the layer's own vibrations and the entropy of its arrangements. The products apart have no energy here, so no rise to them is counted.", "°C": [200, 300, 400], "forward": {"rev-vdW-DF2_zero_point_change_to_the_top_eV": 0.0, "rev-vdW-DF2_prefactor_over_the_top_at_300_°C_per_s": "7.3e+11", "log10_rate_constant_per_s": {"rev-vdW-DF2": [0.5, 2.5, 3.9], "r²SCAN+rVV10": [-0.5, 1.7, 3.2], "optB88-vdW": [0.3, 2.3, 3.7], "RPBE": [1.1, 3.0, 4.3], "range": [1.6, 1.3, 1.1], "range_without_RPBE": [1.0, 0.8, 0.7]}}, "from_the_gas": {"about": "Of an ideal gas that is trapped at every collision, and then either leaves or takes this step, on 15 sites a nm². It assumes a free way to where the path begins, which may be a ready hole in the layer, so the real chance may be orders of magnitude lower.", "collisions_per_site_and_s_at_10_Pa": [4000.0, 3600.0, 3400.0], "log10_chance_per_collision_if_the_way_in_is_free": {"rev-vdW-DF2": [-1.8, -2.4, -2.7], "r²SCAN+rVV10": [-1.5, -2.1, -2.5], "optB88-vdW": [-1.3, -1.9, -2.3], "RPBE": [-24.5, -21.1, -18.6], "range": [23.2, 19.2, 16.3], "range_without_RPBE": [0.5, 0.5, 0.4]}}}, "in_rev-vdW-DF2": {"apart": {"AlI3*": "Al to 4 Al and 1 Ti; I to 1 Al (×3)"}, "along_the_path": {"before": {"eV_against_the_top_on_the_structures_mesh": -0.06, "parting_Al1–I4_Å": 2.92, "bonded": "Al to 4 Al and 1 Ti; I to 1 Al (×3)"}, "top": {"eV_against_the_top_on_the_structures_mesh": 0.0, "parting_Al1–I4_Å": 3.38, "bonded": "Al to 4 Al and 1 Ti; I to 1 Al (×2); I to 2 Al"}, "after": {"eV_against_the_top_on_the_structures_mesh": -0.46, "parting_Al1–I4_Å": 3.64, "bonded": "Al to 2 Al and 1 Ti; I to 1 Al; I to 2 Al; Al to a spectator's N"}}, "at_the_top": {"bonds_to_the_slab_Å": {"Al1–Ti(s)": [2.64], "Al1–Al(s)": [2.81, 2.86, 2.96, 3.07], "I2–Al(s)": [3.16], "I3–Al(s)": [3.08], "I4–Al(s)": [2.79, 2.92]}, "own_bonds_Å": {"Al1–I2": 2.69, "Al1–I3": 2.66}, "bader_charge_e": -1.15, "bader_charges_e": {"Al1": 0.82, "I2": -0.65, "I3": -0.67, "I4": -0.65}, "work_function_eV": {"the_layer_alone": 3.06, "with_it": 3.96}, "wavenumbers_cm-1": "36 47 55 69 70 79 93 99 108 125 260 302", "to_the_nearest_spectators_Å": ["I2–H(l) 2.75", "I4–H(l) 2.91", "Al1–N(l) 2.94"], "structure_Å": "Al1 0.00 0.00 1.30; I2 -1.48 1.48 2.99; I3 1.31 -1.64 2.93; I4 -2.49 -2.03 2.35; Ti(s) 0.07 -0.14 -1.34; Al(s) 1.50 2.13 0.11; Al(s) -1.26 -2.27 -0.13; Al(s) -1.32 2.04 -0.12; Al(s) 1.46 -2.32 -0.07; Al(s) -3.99 -2.28 -0.13; H(l) -3.95 2.67 2.91; H(l) -5.28 -1.50 2.94; N(l) 1.56 2.41 1.96"}}, "notes": ["In RPBE the reactant lies above the free molecule at this structure, so barriers and rates from that state mean little there."], "doubts": ["Some of these results are doubtful; see the notes after them."], "notes_on_the_results": {"doubts": ["In rev-vdW-DF2 1 of 4 starts of AlI3* on the clean face didn't stay as they were. The lowest of those became AlI2* + I*, 0.07 eV below the given state, which may be short-lived.", "On PET-MAD 12 of 112 starts of AlI3* on the clean face broke up, so it may split as it lands. Its state is only the lowest that stayed whole.", "On a rigid slab the saddle has no imaginary mode, so its lowest one is left out of the rates."]}, "run_times": ["a search for a fragment's layers with the learned potential PET-MAD (174 atoms): 5,195 s on 16 vCPUs (AMD EPYC).", "anneals by molecular dynamics, and relaxations with a learned potential, and not DFT (129 atoms): 114 s on one shared H100.", "relaxations with a learned potential, and not DFT (129 atoms): 2 s on one shared H100.", "rev-vdW-DF2 relaxation of a slab in our DFT code, 5 runs (129 atoms): 82 to 185 s each on 16 vCPUs (AMD EPYC).", "rev-vdW-DF2 single point on a slab in our DFT code, with a search for lower electronic states, 3 runs (129 to 133 atoms): 26 to 311 s each on 16 vCPUs (AMD EPYC).", "a search for a fragment's poses with the learned potential PET-MAD (88 atoms): 531 s on 16 vCPUs (AMD EPYC).", "a search for a step's saddles with the learned potential PET-MAD, 2 runs (88 to 133 atoms): 859 to 1,371 s each on 16 vCPUs (AMD EPYC, Intel Xeon).", "a search for a fragment's poses among spectators with the learned potential PET-MAD (133 atoms): 1,129 s on 16 vCPUs (Intel Xeon).", "rev-vdW-DF2 search for a saddle and its ends in our DFT code, with the learned potential PET-MAD choosing the steps (133 atoms): 627 s on 16 vCPUs (Intel Xeon).", "r²SCAN+rVV10 single point on a slab in our DFT code, with a search for lower electronic states, 2 runs (129 to 133 atoms): 149 to 182 s each on 16 vCPUs (AMD EPYC).", "optB88-vdW single point on a slab in our DFT code, with a search for lower electronic states, 2 runs (129 to 133 atoms): 42 to 73 s each on 16 vCPUs (AMD EPYC).", "RPBE single point on a slab in our DFT code, with a search for lower electronic states, 2 runs (129 to 133 atoms): 43 to 46 s each on 16 vCPUs (AMD EPYC, Intel Xeon).", "rev-vdW-DF2 force constants of an adsorbate by finite differences in our DFT code (133 atoms): 283 s on 16 vCPUs (AMD EPYC)."]}